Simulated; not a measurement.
{"material": "amorphous SiO₂/largely crystalline HfO₂ with an oxide layer of 75% Ba and 25% Po", "family": "dipole layers between amorphous silica and largely crystalline hafnia", "design": {"dopant": "Ba", "codopant": "Po", "share": 25}, "added_cations_1e14_per_cm2": {"Ba": 5.44, "Po": 1.81}, "method": "Learned potentials made this structure. NEP89 quenched the two films, and PET-MAD relaxed them, and then, with every mass set to 25 u, melted the middle of the stack at 5000 K, held it at 3200 K for 4.5 ps, cooled it to 1400 K in 9 ps and then to 100 K, and relaxed it. r²SCAN at 500 eV (PAW, Γ point, dipole correction) then relaxed it for up to 12 steps, towards 0.12 eV/Å. Atoms tagged 0 stayed where the potentials put them, and those tagged 2 moved as one body. The undoped stacks' and crystalline oxides' values were calculated beforehand in the DFT code, with the same PAW files. A threshold shift is the vacuum step of a blank, which is the same stack with a layer of HfO₂, less this stack's.", "check_against_measurements": "This method missed its check: for six elements, differences between mean shifts were 0.32 V off, where 0.25 was allowed and predicting no change gives 0.44. That supports a large change's direction, and not its size. The other quantities are unchecked. No measured shift was compared for Ba. No measured shift was compared for Po.", "limits": "There is no silicon channel, gate metal or fixed charge, and the layer was put at the interface by hand. The potentials have no explicit long-range electrostatics. PET-MAD's energies favour large dipoles more than r²SCAN's do, so it probably exaggerates differences between layers. The slab's free faces can set its gap. The melt's height is fixed by an assumed volume for each oxide, which the added thickness mostly repeats.", "note": "This is one small glass. Its step scatters from glass to glass by 0.6 to 1.2 V, depending on the layer, so only the mean of many is a prediction. A state's shares are as the DFT code divides it among the atoms, and another division would give other shares.", "zero_of_the_shifts": "The blank only adds HfO₂ to HfO₂, which should shift nothing, yet its vacuum step lies 0.26 ± 0.05 V from that of the stack with no layer, for an unknown cause. So the zero of these shifts is unsure by about that much, and those from the blank were mostly more negative than the measured ones.", "threshold_shift_of_all_cells_V": {"mean": -1.208, "standard_error": 0.083, "cells": 128, "mean_from_the_stack_with_no_layer": -0.944}, "r2SCAN": {"vacuum_step_hafnia_less_silica_eV": -0.501, "slab_gap_eV": 4.028, "highest_filled_state_shares": {"Si": 0.0, "O": 0.93, "Hf": 0.04, "Ba": 0.02, "Po": 0.0}, "lowest_empty_state_shares": {"Si": 0.03, "O": 0.52, "Hf": 0.03, "Ba": 0.04, "Po": 0.39}, "threshold_shift_V": -1.125, "largest_force_left_eV_per_angstrom": 0.12, "dopants": {"Ba": {"effective_coordination_number": 5.65, "oxygen_bond_angstrom": 2.706, "share_of_its_oxygens_on_Si": 0.58, "share_of_its_oxygens_on_Hf": 0.33}, "Po": {"effective_coordination_number": 2.85, "oxygen_bond_angstrom": 2.011, "share_of_its_oxygens_on_Si": 0.43, "share_of_its_oxygens_on_Hf": 0.29}}, "Si_O_Si_bridges": 42, "oxygens_on_one_Si": 12, "O_O_bonds": 0}, "structure_from_the_learned_potentials": {"cell_angstrom": [10.5, 10.5, 30.0], "elements": "Si Si O O Si O O Si O Si Si Si O O O O Si Si O O O O Si O O O O O Si O Si O O O O O Si O Si O Si O O O O O O O O O Si O Si Si Si Si O Si O O O O O Si Si O O O O O O Si O O O O O O Hf O O O O O Hf O O Hf O Hf O O Hf O O O Hf Hf O Hf Hf O O Hf O O O O Hf Hf O Hf Hf Hf O O O O Hf O O O O O O O Hf O Hf Hf O O Hf O O O O Hf Hf Hf O Hf O O Ba O Po O O Po O O Ba O O O Ba O Ba O Ba Ba", "tags": "100111101110010111010010101001011010100111000111111010001110000100111010112212212112222221111121121222211212222121211112221111112122212121211122111111111111111111", "positions_angstrom": [[5.207, 7.283, 16.97], [10.06, 7.42, 6.441], [2.42, 7.739, 7.579], [3.535, 8.049, 9.886], [9.453, 2.661, 10.338], [0.188, 3.299, 9.453], [6.432, 5.716, 10.106], [6.4, 3.985, 6.987], [6.582, 0.632, 11.168], [2.676, 1.539, 12.193], [6.223, 4.425, 16.131], [7.18, 6.887, 6.135], [9.618, 8.591, 7.493], [4.328, 1.543, 12.116], [2.889, 2.609, 8.503], [2.08, 8.047, 12.042], [0.48, 3.452, 12.68], [7.793, 4.961, 9.616], [6.654, 5.325, 6.045], [0.01, 4.892, 11.966], [2.307, 5.9, 5.784], [6.117, 7.909, 5.404], [5.161, 5.145, 11.018], [0.992, 3.598, 6.978], [4.312, 4.125, 10.091], [8.722, 7.001, 5.575], [0.11, 9.522, 12.95], [6.251, 1.048, 8.551], [8.091, 9.01, 7.858], [3.963, 6.215, 11.478], [3.432, 8.661, 8.43], [2.185, 0.995, 10.721], [2.267, 0.822, 13.541], [0.709, 1.144, 8.425], [8.196, 3.701, 10.589], [4.889, 4.062, 7.557], [10.402, 6.052, 10.832], [2.571, 5.163, 8.258], [4.986, 8.916, 6.029], [5.129, 9.422, 12.718], [1.611, 0.179, 9.447], [0.749, 9.492, 10.2], [0.806, 8.001, 5.537], [0.138, 6.085, 7.202], [6.625, 2.439, 6.406], [5.745, 3.997, 17.604], [8.694, 1.366, 9.736], [6.462, 8.327, 17.28], [10.002, 2.362, 11.844], [9.177, 5.838, 9.753], [2.733, 7.083, 10.89], [2.778, 10.134, 8.422], [0.628, 8.722, 11.649], [1.266, 2.675, 8.312], [3.678, 4.028, 8.624], [6.469, 0.862, 6.926], [1.446, 6.271, 10.291], [5.488, 0.43, 12.421], [4.848, 6.888, 18.517], [7.447, 4.266, 8.187], [7.717, 10.283, 6.87], [4.834, 8.659, 7.635], [3.55, 8.438, 5.342], [7.283, 0.54, 9.725], [1.484, 5.181, 7.032], [7.299, 7.582, 7.62], [2.048, 3.095, 12.303], [7.763, 9.513, 9.365], [6.408, 0.923, 13.727], [5.354, 0.035, 6.002], [8.776, 0.036, 15.012], [2.321, 7.546, 5.964], [4.966, 4.655, 20.442], [2.875, 0.939, 20.842], [3.683, 4.431, 24.606], [6.128, 7.926, 24.654], [7.882, 0.927, 20.948], [6.448, 6.174, 22.842], [7.565, 0.926, 23.122], [7.924, 9.604, 19.078], [3.727, 6.17, 22.646], [5.042, 7.868, 20.819], [2.504, 7.926, 20.987], [8.982, 9.673, 22.645], [7.565, 4.425, 23.128], [8.936, 7.926, 24.603], [3.682, 0.926, 24.597], [2.316, 7.923, 23.124], [6.123, 0.921, 24.647], [1.157, 4.467, 19.372], [2.556, 9.544, 18.879], [10.233, 5.844, 18.75], [9.353, 9.697, 20.501], [6.916, 0.994, 17.074], [8.929, 0.928, 24.598], [5.535, 2.262, 19.822], [3.734, 9.537, 20.511], [10.23, 6.173, 24.231], [10.28, 7.842, 20.42], [2.316, 4.425, 23.128], [4.981, 9.671, 24.226], [6.447, 2.676, 22.84], [1.202, 9.674, 22.844], [1.112, 7.955, 18.801], [0.093, 2.753, 18.865], [6.127, 4.421, 24.658], [2.606, 2.884, 18.944], [8.975, 2.679, 22.646], [4.978, 6.172, 24.234], [2.313, 0.926, 23.126], [3.726, 2.682, 22.647], [9.086, 6.134, 20.465], [7.568, 7.923, 23.128], [3.787, 2.842, 20.523], [1.197, 6.173, 22.837], [0.653, 7.854, 16.959], [7.939, 7.936, 14.103], [7.83, 7.897, 21.013], [9.308, 2.625, 20.544], [8.934, 4.431, 24.604], [3.729, 9.671, 22.641], [1.196, 2.674, 22.836], [0.063, 9.838, 18.852], [2.314, 6.173, 18.989], [2.514, 4.499, 21.002], [10.476, 0.967, 20.715], [1.363, 0.934, 18.909], [1.353, 1.114, 16.983], [10.228, 9.673, 24.233], [3.761, 6.304, 20.413], [0.878, 7.921, 24.654], [0.872, 0.926, 24.655], [4.978, 2.674, 24.233], [10.347, 4.425, 20.878], [0.876, 4.422, 24.654], [7.975, 2.672, 18.962], [3.685, 7.924, 24.596], [6.832, 0.877, 19.11], [10.227, 2.674, 24.231], [6.509, 8.081, 19.429], [5.392, 9.974, 19.451], [6.58, 4.194, 19.359], [6.452, 9.672, 22.834], [8.975, 6.176, 22.645], [2.035, 9.502, 15.417], [0.128, 3.405, 14.222], [6.046, 10.278, 15.699], [4.194, 7.956, 15.942], [7.839, 4.365, 21.013], [8.503, 9.654, 13.272], [7.471, 6.14, 19.098], [5.796, 4.734, 12.387], [8.843, 6.808, 16.496], [5.962, 6.084, 16.131], [10.044, 7.513, 11.467], [7.824, 4.288, 15.863], [7.491, 3.289, 13.382], [5.347, 3.743, 14.997], [5.384, 7.093, 13.656], [4.27, 0.53, 16.006], [9.451, 2.173, 16.428], [3.026, 2.648, 15.387]]}, "structure_after_r2SCAN": {"cell_angstrom": [10.5, 10.5, 30.0], "elements": "Si Si O O Si O O Si O Si Si Si O O O O Si Si O O O O Si O O O O O Si O Si O O O O O Si O Si O Si O O O O O O O O O Si O Si Si Si Si O Si O O O O O Si Si O O O O O O Si O O O O O O Hf O O O O O Hf O O Hf O Hf O O Hf O O O Hf Hf O Hf Hf O O Hf O O O O Hf Hf O Hf Hf Hf O O O O Hf O O O O O O O Hf O Hf Hf O O Hf O O O O Hf Hf Hf O Hf O O Ba O Po O O Po O O Ba O O O Ba O Ba O Ba Ba", "tags": "100111101110010111010010101001011010100111000111111010001110000100111010112212212112222221111121121222211212222121211112221111112122212121211122111111111111111111", "positions_angstrom": [[5.244, 7.661, 16.877], [10.06, 7.42, 6.441], [2.42, 7.739, 7.579], [3.538, 8.052, 9.882], [9.443, 2.718, 10.337], [0.185, 3.316, 9.439], [6.39, 5.779, 10.006], [6.4, 3.985, 6.987], [6.599, 0.691, 11.14], [2.695, 1.712, 12.109], [6.266, 4.81, 16.047], [7.18, 6.887, 6.135], [9.618, 8.591, 7.493], [4.333, 1.723, 11.952], [2.889, 2.609, 8.503], [2.059, 8.07, 12.035], [0.496, 3.566, 12.619], [7.769, 5.012, 9.594], [6.654, 5.325, 6.045], [-0.055, 4.98, 11.923], [2.307, 5.9, 5.784], [6.117, 7.909, 5.404], [5.157, 5.209, 10.979], [0.992, 3.598, 6.978], [4.32, 4.151, 10.082], [8.722, 7.001, 5.575], [0.136, 9.628, 12.92], [6.251, 1.048, 8.551], [8.091, 9.01, 7.858], [3.922, 6.226, 11.467], [3.432, 8.661, 8.43], [2.157, 1.038, 10.706], [2.33, 1.092, 13.513], [0.709, 1.144, 8.425], [8.188, 3.763, 10.575], [4.889, 4.062, 7.557], [10.359, 6.14, 10.798], [2.571, 5.163, 8.258], [4.986, 8.916, 6.029], [5.024, 9.617, 12.657], [1.613, 0.193, 9.446], [0.758, 9.502, 10.181], [0.806, 8.001, 5.537], [0.138, 6.085, 7.202], [6.625, 2.439, 6.406], [5.782, 4.394, 17.519], [8.702, 1.41, 9.737], [6.471, 8.743, 17.187], [9.985, 2.447, 11.853], [9.137, 5.914, 9.718], [2.703, 7.108, 10.881], [2.778, 10.134, 8.422], [0.618, 8.771, 11.647], [1.266, 2.675, 8.312], [3.678, 4.028, 8.624], [6.469, 0.862, 6.926], [1.404, 6.34, 10.252], [5.452, 0.603, 12.358], [4.862, 7.297, 18.418], [7.447, 4.266, 8.187], [7.717, 10.283, 6.87], [4.834, 8.659, 7.635], [3.55, 8.438, 5.342], [7.302, 0.57, 9.712], [1.484, 5.181, 7.032], [7.299, 7.582, 7.62], [2.03, 3.251, 12.112], [7.784, 9.539, 9.36], [6.344, 1.146, 13.648], [5.354, 0.035, 6.002], [8.902, 0.508, 14.858], [2.321, 7.546, 5.964], [4.98, 5.1, 20.343], [2.888, 1.387, 20.725], [3.705, 4.885, 24.516], [6.15, 8.379, 24.564], [7.894, 1.37, 20.85], [6.47, 6.627, 22.752], [7.587, 1.38, 23.032], [7.941, 10.049, 18.978], [3.749, 6.624, 22.556], [5.055, 8.309, 20.716], [2.518, 8.378, 20.885], [9.004, 10.127, 22.555], [7.587, 4.878, 23.038], [8.958, 8.38, 24.512], [3.704, 1.38, 24.507], [2.338, 8.376, 23.033], [6.145, 1.375, 24.557], [1.171, 4.906, 19.304], [2.59, 9.968, 18.782], [10.228, 6.253, 18.675], [9.356, 10.144, 20.422], [6.923, 1.368, 16.957], [8.951, 1.382, 24.508], [5.562, 2.712, 19.742], [3.759, 9.982, 20.419], [10.252, 6.627, 24.141], [10.285, 8.278, 20.34], [2.338, 4.879, 23.038], [5.003, 10.125, 24.135], [6.469, 3.13, 22.749], [1.224, 10.128, 22.754], [1.135, 8.402, 18.757], [0.126, 3.178, 18.804], [6.149, 4.874, 24.567], [2.644, 3.351, 18.847], [8.997, 3.133, 22.555], [5.0, 6.626, 24.143], [2.335, 1.379, 23.036], [3.748, 3.135, 22.557], [9.097, 6.571, 20.379], [7.59, 8.377, 23.037], [3.814, 3.299, 20.433], [1.219, 6.627, 22.746], [0.66, 8.263, 16.917], [7.942, 8.386, 14.103], [7.84, 8.353, 20.919], [9.324, 3.065, 20.464], [8.956, 4.885, 24.513], [3.751, 10.125, 22.551], [1.218, 3.128, 22.746], [0.091, 10.287, 18.798], [2.321, 6.613, 18.911], [2.532, 4.945, 20.915], [10.493, 1.412, 20.656], [1.4, 1.372, 18.875], [1.402, 1.523, 16.945], [10.25, 10.127, 24.142], [3.773, 6.744, 20.327], [0.9, 8.375, 24.563], [0.894, 1.379, 24.565], [5.0, 3.128, 24.142], [10.368, 4.866, 20.808], [0.898, 4.875, 24.564], [8.0, 3.104, 18.863], [3.707, 8.378, 24.506], [6.844, 1.322, 19.011], [10.249, 3.128, 24.14], [6.525, 8.527, 19.344], [5.411, 10.42, 19.355], [6.599, 4.627, 19.281], [6.474, 10.126, 22.744], [8.997, 6.63, 22.555], [2.071, 9.858, 15.42], [0.25, 3.577, 14.18], [6.042, 10.586, 15.675], [4.25, 8.3, 15.812], [7.858, 4.804, 20.916], [8.585, 10.024, 13.222], [7.484, 6.585, 19.009], [5.881, 4.88, 12.32], [8.862, 7.187, 16.458], [6.044, 6.475, 16.058], [10.009, 7.584, 11.467], [7.861, 4.656, 15.763], [7.522, 3.463, 13.405], [5.366, 4.144, 14.922], [5.437, 7.312, 13.55], [4.292, 0.837, 16.006], [9.504, 2.533, 16.409], [3.063, 2.98, 15.391]]}, "run_times": ["melt and quench of 2 cells with the learned potential PET-MAD, 64 runs (162 atoms): 1,970 to 12,846 s each on 4 vCPUs (AMD EPYC, Intel Xeon).", "r²SCAN relaxation, 128 runs (162 atoms): 371 to 2,532 s each on 16 vCPUs (AMD EPYC, Intel Xeon).", "HSE06 single point, 4 runs (162 atoms): 584 to 1,464 s each on 16 vCPUs (AMD EPYC, Intel Xeon)."]}